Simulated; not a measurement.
{"formula": "Sc4PS3", "space_group": "Cmmm", "property": "optical response and colour of a metal", "method": {"name": "r²SCAN", "program": "dft", "known_error": "In our tests on 21 metals, its reflectance near 633 nm missed the measured one by 4 percentage points in the median, but by 19 to 28 in copper, TiN and AuAl₂, and in an earlier test by 38 in VN."}, "notes": ["The spectrum is that of independent particles, without local fields or spin–orbit coupling. The free electrons' damping isn't calculated, but taken as 0.1 eV. The transitions between bands are smeared by 0.1 eV, and their lifetimes, which would smooth peaks and dips, are left out.", "A reflectance is a flat surface's at normal incidence, and the colour is that of its mirror reflection in daylight. They and ε are means over polarisations. The film is free-standing and has that mean ε, and the sunlight is AM1.5G. The sphere is far smaller than the wavelength, and a value for a range is a mean over photon energy. The dip is the lowest clear local minimum from 390 to 750 nm, and its place is only rough.", "The lowest plasmon is taken as the first energy at which ε₁ rises through zero with an ε₂ under 2, or under 5 if that zero is sharp. The strongest peak of energy loss can lie far higher."], "structure": {"cell": {"a": 7.433, "b": 10.484, "c": 3.699}, "sites": [["Sc", "4g", 0.2594, 0, 0], ["Sc", "4j", 0, 0.2558, 0.5], ["P", "2c", 0.5, 0, 0.5], ["S", "2d", 0, 0, 0.5], ["S", "4e", 0.25, 0.25, 0]], "relaxed_in": "r²SCAN", "starting_structure": "a calculated one from the Alexandria database"}, "values": {"unscreened_plasma_energy_of_free_electrons_eV": 4.9, "least_unscreened_plasma_energy_over_polarisations_eV": 4.49, "polarisation_of_plasmon_and_onset": "along c", "lowest_plasmon_eV": 2.15, "interband_onset_eV": null, "width_of_clear_window_above_plasmon_eV": 0.0, "reflectance_percent": {"450 nm": 16, "550 nm": 14, "633 nm": 46, "650 nm": 54}, "permittivity_at_633_nm": {"ε1": -1.8, "ε2": 2.1}, "dip_in_reflectance": {"wavelength_nm": 520, "reflectance_percent": 11}, "interband_ε2": {"0.5 eV": 56, "0.75 eV": 15, "1 eV": 5.5, "1.25 eV": 3.2, "1.5 eV": 2.2, "2 eV": 1.8, "3 eV": 3.5, "5 eV": 6.5}, "plasmonic_quality_−ε1/ε2_at_633_nm": 0.85, "colour_CIELAB": {"L*": 52, "a*": 34, "b*": 8, "C*": 35}, "sunlight_absorbed_by_an_opaque_piece_percent": 42, "daylight_through_a_10_nm_film_percent": 79, "width_of_hyperbolic_range_eV": 0.0, "absorption_of_a_small_sphere_in_water_um2_per_um3": {"400 to 700 nm": 29, "700 to 1350 nm": 14}, "mean_interband_ε2_from_800_to_2500_nm": 12}, "ground_state": {"method": "r²SCAN", "program": "dft", "energy_above_hull_meV_per_atom": 2, "magnetic_order": "none"}, "notes_on_the_results": {"notes": ["The free electrons' plasma energy is 4.90 eV (4.5 along a, 4.9 along b and 5.3 along c). The plasmon is given for light polarised along c, where the crystal conducts best. With the transitions between bands, the lowest plasmon lies at 2.15 eV, where that polarisation's ε₁ rises through zero and ε₂, with the free electrons' part, is 1.9. By axis, the lowest plasmons are: none under 8 eV (a zero at 2.15 eV is too damped) along a, none under 8 eV (a zero at 2.19 eV is too damped) along b and 2.15 eV along c.", "Up to 8 eV, the mean ε₂ of the transitions between bands has a local peak of 8.3 at 5.6 eV. For light polarised along c, the ε₂ of the transitions between bands is already over 1 at 0.3 eV, the lowest energy that is looked at, so no onset is given. It is over 1 at the plasmon, so no clear window, in which it would stay under 1, opens there.", "At 633 nm, depending on the polarisation, it reflects 44% along a, 47% along b and 48% along c, a contrast of 4 points.", "Between 0.5 and 5 eV, a small sphere of it in water absorbs with its most prominent peak at 1.83 eV, where its cross-section for each volume is 93 μm² per μm³ and ε is −3.3 + 1.8i for the polarisation that absorbs most. The sphere's plasmon needs ε₁ near −3.5 and a small ε₂.", "From 6.27 eV to 6.64 eV, ε₁ is negative for one polarisation and positive for another. But to count as hyperbolic it has to be larger in size than ε₂ in both, and no such range is 0.05 eV wide. Within that stretch it comes nearest at 6.36 eV, where ε is 1.5 + 7.3i along a, 0.27 + 6.6i along b and −0.32 + 7.1i along c."]}, "run_times": {"this_property": ["r²SCAN single point with independent-particle optics (8 atoms, 432 k-points, 216-point k-mesh for the optics, 99 bands, k·p interpolation between the k-points): 55 s on 4 vCPUs (AMD EPYC)."]}}